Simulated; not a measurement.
{"formula": "Sr(OH)2", "space_group": "Pnma", "property": "infrared spectrum", "method": {"name": "r²SCAN, from the harmonic vibrations at Γ and the Born charges", "program": "our DFT code", "known_error": "In our tests of r²SCAN on 200 measured infrared and Raman lines of 41 crystals, half of the frequencies were within 1.6% and nine in ten within 7%, soft ones worst, but no intensity was compared with a measurement."}, "notes": ["By symmetry, the optical modes are 10Ag + 5B1g + 10B2g + 5B3g, seen in Raman spectra alone; 9B1u + 4B2u + 9B3u, seen in infrared spectra alone; and 5Au, seen in neither.", "Only a few kinds of bond are examined in naming a mode's motion, so it may also stretch others.", "The lines are at their harmonic, transverse frequencies. Stability away from Γ wasn't calculated. Intensities are areas, averaged over directions and for a mole of the formula as it's written. A relative one has the largest as 100, and is null where symmetry forbids the line. Brackets give the direction of the field that is absorbed. Only the main shares of the kinetic energy are given.", "Harmonic stretches of bonds to H lie several per cent above the real ones.", "The remaining notes are on the crystal's structure and ground state.", "The gap in r²SCAN is typically 20 to 30% too narrow, by our tests."], "structure": {"cell": {"a": 9.833, "b": 3.915, "c": 6.041}, "sites": [["Sr", "4c", 0.1602, 0.25, 0.102], ["O", "4c", 0.3737, 0.25, 0.8706], ["O", "4c", 0.3939, 0.25, 0.3473], ["H", "4c", 0.4093, 0.25, 0.1885], ["H", "4c", 0.4717, 0.25, 0.8718]], "relaxed_in": "r²SCAN", "starting_structure": "a calculated one from the Materials Project"}, "values": {"infrared_active_lines": 22, "strongest_line_cm-1": 3585, "its_intensity_km_per_mol": 560, "total_intensity_km_per_mol": 2125, "highest_polar_longitudinal_frequency_cm-1": 3784, "lines": [{"frequency_cm-1": 61, "symmetry": "Ag", "relative_intensity": null, "raman_active": true, "kinetic_energy": "Sr 73%, O 25%"}, {"frequency_cm-1": 75, "symmetry": "B3g", "relative_intensity": null, "raman_active": true, "kinetic_energy": "Sr 81%, O 17%"}, {"frequency_cm-1": 78, "symmetry": "Au", "relative_intensity": null, "raman_active": false, "kinetic_energy": "Sr 77%, O 21%"}, {"frequency_cm-1": 100, "symmetry": "B1g", "relative_intensity": null, "raman_active": true, "kinetic_energy": "Sr 83%, O 15%"}, {"frequency_cm-1": 102, "symmetry": "B3u (∥ a)", "relative_intensity": 2, "raman_active": false, "kinetic_energy": "Sr 55%, O 42%"}, {"frequency_cm-1": 118, "symmetry": "B1u (∥ c)", "relative_intensity": 1, "raman_active": false, "kinetic_energy": "Sr 87%"}, {"frequency_cm-1": 123, "symmetry": "B2g", "relative_intensity": null, "raman_active": true, "kinetic_energy": "Sr 65%, O 33%"}, {"frequency_cm-1": 136, "symmetry": "Ag", "relative_intensity": null, "raman_active": true, "kinetic_energy": "Sr 98%"}, {"frequency_cm-1": 141, "symmetry": "B2g", "relative_intensity": null, "raman_active": true, "kinetic_energy": "Sr 72%, O 26%"}, {"frequency_cm-1": 197, "symmetry": "Ag", "relative_intensity": null, "raman_active": true, "kinetic_energy": "O 90%", "motion": "shifts OH groups"}, {"frequency_cm-1": 209, "symmetry": "B1u (∥ c)", "relative_intensity": 17, "raman_active": false, "kinetic_energy": "O 89%", "motion": "shifts OH groups"}, {"frequency_cm-1": 211, "symmetry": "B1g", "relative_intensity": null, "raman_active": true, "kinetic_energy": "O 96%", "motion": "shifts OH groups"}, {"frequency_cm-1": 212, "symmetry": "B2g", "relative_intensity": null, "raman_active": true, "kinetic_energy": "O 55%, Sr 40%", "motion": "shifts OH groups"}, {"frequency_cm-1": 213, "symmetry": "B3u (∥ a)", "relative_intensity": 39, "raman_active": false, "kinetic_energy": "O 60%, Sr 38%", "motion": "shifts OH groups"}, {"frequency_cm-1": 214, "symmetry": "Au", "relative_intensity": null, "raman_active": false, "kinetic_energy": "O 89%", "motion": "shifts OH groups"}, {"frequency_cm-1": 219, "symmetry": "B3u (∥ a)", "relative_intensity": 11, "raman_active": false, "kinetic_energy": "O 70%, Sr 29%", "motion": "shifts OH groups"}, {"frequency_cm-1": 219, "symmetry": "Ag", "relative_intensity": null, "raman_active": true, "kinetic_energy": "O 77%, Sr 20%", "motion": "shifts OH groups"}, {"frequency_cm-1": 220, "symmetry": "B2u (∥ b)", "relative_intensity": 50, "raman_active": false, "kinetic_energy": "O 71%, Sr 27%", "motion": "shifts OH groups"}, {"frequency_cm-1": 221, "symmetry": "B3g", "relative_intensity": null, "raman_active": true, "kinetic_energy": "O 96%", "motion": "shifts OH groups"}, {"frequency_cm-1": 224, "symmetry": "Au", "relative_intensity": null, "raman_active": false, "kinetic_energy": "O 83%, Sr 16%", "motion": "shifts OH groups"}, {"frequency_cm-1": 227, "symmetry": "B1u (∥ c)", "relative_intensity": 36, "raman_active": false, "kinetic_energy": "O 69%, Sr 28%", "motion": "shifts OH groups"}, {"frequency_cm-1": 239, "symmetry": "B2u (∥ b)", "relative_intensity": 2, "raman_active": false, "kinetic_energy": "O 98%", "motion": "shifts OH groups"}, {"frequency_cm-1": 244, "symmetry": "B3g", "relative_intensity": null, "raman_active": true, "kinetic_energy": "O 82%", "motion": "shifts OH groups"}, {"frequency_cm-1": 246, "symmetry": "B1g", "relative_intensity": null, "raman_active": true, "kinetic_energy": "O 84%", "motion": "shifts OH groups"}, {"frequency_cm-1": 253, "symmetry": "B2g", "relative_intensity": null, "raman_active": true, "kinetic_energy": "O 98%", "motion": "shifts OH groups"}, {"frequency_cm-1": 272, "symmetry": "B3u (∥ a)", "relative_intensity": 0, "raman_active": false, "kinetic_energy": "O 94%", "motion": "shifts OH groups"}, {"frequency_cm-1": 298, "symmetry": "Ag", "relative_intensity": null, "raman_active": true, "kinetic_energy": "O 95%", "motion": "shifts OH groups"}, {"frequency_cm-1": 310, "symmetry": "B1u (∥ c)", "relative_intensity": 0, "raman_active": false, "kinetic_energy": "O 94%", "motion": "shifts OH groups"}, {"frequency_cm-1": 333, "symmetry": "Ag", "relative_intensity": null, "raman_active": true, "kinetic_energy": "O 95%", "motion": "shifts OH groups"}, {"frequency_cm-1": 339, "symmetry": "B2g", "relative_intensity": null, "raman_active": true, "kinetic_energy": "O 80%, Sr 15%", "motion": "shifts OH groups"}, {"frequency_cm-1": 361, "symmetry": "B1u (∥ c)", "relative_intensity": 0, "raman_active": false, "kinetic_energy": "O 91%", "motion": "shifts OH groups"}, {"frequency_cm-1": 372, "symmetry": "B2g", "relative_intensity": null, "raman_active": true, "kinetic_energy": "O 89%", "motion": "shifts OH groups"}, {"frequency_cm-1": 373, "symmetry": "B2u (∥ b)", "relative_intensity": 48, "raman_active": false, "kinetic_energy": "H 98%", "motion": "turns OH groups"}, {"frequency_cm-1": 376, "symmetry": "Au", "relative_intensity": null, "raman_active": false, "kinetic_energy": "H 95%", "motion": "turns OH groups"}, {"frequency_cm-1": 391, "symmetry": "B3u (∥ a)", "relative_intensity": 0, "raman_active": false, "kinetic_energy": "O 89%", "motion": "shifts OH groups"}, {"frequency_cm-1": 394, "symmetry": "B3g", "relative_intensity": null, "raman_active": true, "kinetic_energy": "H 99%", "motion": "turns OH groups"}, {"frequency_cm-1": 401, "symmetry": "B1g", "relative_intensity": null, "raman_active": true, "kinetic_energy": "H 99%", "motion": "turns OH groups"}, {"frequency_cm-1": 573, "symmetry": "B3u (∥ a)", "relative_intensity": 0, "raman_active": false, "kinetic_energy": "H 94%", "motion": "turns OH groups"}, {"frequency_cm-1": 587, "symmetry": "B1u (∥ c)", "relative_intensity": 27, "raman_active": false, "kinetic_energy": "H 94%", "motion": "turns OH groups"}, {"frequency_cm-1": 651, "symmetry": "B2g", "relative_intensity": null, "raman_active": true, "kinetic_energy": "H 96%", "motion": "turns OH groups"}, {"frequency_cm-1": 654, "symmetry": "Ag", "relative_intensity": null, "raman_active": true, "kinetic_energy": "H 95%", "motion": "turns OH groups"}, {"frequency_cm-1": 670, "symmetry": "B2u (∥ b)", "relative_intensity": 4, "raman_active": false, "kinetic_energy": "H 97%", "motion": "turns OH groups"}, {"frequency_cm-1": 674, "symmetry": "Au", "relative_intensity": null, "raman_active": false, "kinetic_energy": "H 97%", "motion": "turns OH groups"}, {"frequency_cm-1": 777, "symmetry": "B1g", "relative_intensity": null, "raman_active": true, "kinetic_energy": "H 96%", "motion": "turns OH groups"}, {"frequency_cm-1": 778, "symmetry": "B3g", "relative_intensity": null, "raman_active": true, "kinetic_energy": "H 96%", "motion": "turns OH groups"}, {"frequency_cm-1": 952, "symmetry": "Ag", "relative_intensity": null, "raman_active": true, "kinetic_energy": "H 98%", "motion": "turns OH groups"}, {"frequency_cm-1": 965, "symmetry": "B2g", "relative_intensity": null, "raman_active": true, "kinetic_energy": "H 98%", "motion": "turns OH groups"}, {"frequency_cm-1": 985, "symmetry": "B3u (∥ a)", "relative_intensity": 22, "raman_active": false, "kinetic_energy": "H 98%", "motion": "turns OH groups"}, {"frequency_cm-1": 995, "symmetry": "B1u (∥ c)", "relative_intensity": 13, "raman_active": false, "kinetic_energy": "H 98%", "motion": "turns OH groups"}, {"frequency_cm-1": 3585, "symmetry": "B1u (∥ c)", "relative_intensity": 100, "raman_active": false, "kinetic_energy": "H 94%", "motion": "stretches O–H"}, {"frequency_cm-1": 3587, "symmetry": "Ag", "relative_intensity": null, "raman_active": true, "kinetic_energy": "H 94%", "motion": "stretches O–H"}, {"frequency_cm-1": 3589, "symmetry": "B3u (∥ a)", "relative_intensity": 0, "raman_active": false, "kinetic_energy": "H 94%", "motion": "stretches O–H"}, {"frequency_cm-1": 3590, "symmetry": "B2g", "relative_intensity": null, "raman_active": true, "kinetic_energy": "H 94%", "motion": "stretches O–H"}, {"frequency_cm-1": 3777, "symmetry": "Ag", "relative_intensity": null, "raman_active": true, "kinetic_energy": "H 94%", "motion": "stretches O–H"}, {"frequency_cm-1": 3777, "symmetry": "B2g", "relative_intensity": null, "raman_active": true, "kinetic_energy": "H 94%", "motion": "stretches O–H"}, {"frequency_cm-1": 3782, "symmetry": "B3u (∥ a)", "relative_intensity": 7, "raman_active": false, "kinetic_energy": "H 94%", "motion": "stretches O–H"}, {"frequency_cm-1": 3784, "symmetry": "B1u (∥ c)", "relative_intensity": 0, "raman_active": false, "kinetic_energy": "H 94%", "motion": "stretches O–H"}]}, "ground_state": {"method": "r²SCAN", "program": "our DFT code", "energy_above_hull_meV_per_atom": 0, "magnetic_order": "none"}, "notes_on_the_results": {"notes": ["The Born charges, as means over directions and each element's atoms, are 2.35 for Sr, −1.55 for O and 0.38 for H. A line's dipole needn't follow from the mean Born charges, since their principal values run from −1.78 to −1.21 for O and from 0.13 to 0.74 for H.", "The remaining notes are on the crystal's structure and ground state.", "An estimate puts this formula's other structure higher. It rests on a stored DFT result in ABINIT's r²SCAN, shifted by a fit to the scale of our DFT code's r²SCAN. Only the shift depends on a structure that a learned potential relaxed."]}, "run_times": {"this_property": ["Our DFT code, r²SCAN DFPT Γ-point phonons, permittivity and Born charges with their ground state (20 atoms, 40 k-points, further k-points of its own for the field's response): 32 s on 16 vCPUs (AMD EPYC)."]}}